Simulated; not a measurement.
{"formula": "Pd2CuSn", "space_group": "Pmmn", "property": "Bader charges", "method": {"name": "r²SCAN, with Bader's analysis of the density", "program": "our DFT code", "known_error": "In our tests on over 100 crystals, our DFT code's and VASP's mean charges of an element differed by 0.01 e in the median, and by about 0.3 e at most, in perchlorates, where our DFT code's match a calculation with all the electrons."}, "notes": ["A Bader charge is not an oxidation state: in a salt it's usually smaller, and in an alloy it also counts how the atoms share the space.", "Our own script averages the atoms' charges, and gives any maximum of the density on a bond between two like atoms of a non-metal or metalloid to those atoms.", "Electrons between the atoms, as in an electride, count as an atom's unless the density has a maximum there.", "The values leave out spin–orbit coupling."], "values": {"mean_charges_e": {"Pd": -0.45, "Cu": 0.19, "Sn": 0.71}, "mean_basin_volumes_Å3": {"Pd": 16.8, "Cu": 11.9, "Sn": 15.9}}, "structure": {"origin_choice": 2, "cell": {"a": 4.576, "b": 5.754, "c": 4.663}, "sites": [["Pd", "4e", 0.25, 0.0003, 0.2055], ["Cu", "2a", 0.25, 0.25, 0.7099], ["Sn", "2b", 0.25, 0.75, 0.7037]], "relaxed_in": "r²SCAN", "starting_structure": "a calculated one from the Alexandria database"}, "ground_state": {"method": "r²SCAN", "program": "our DFT code", "energy_above_hull_meV_per_atom": 10, "magnetic_order": "none"}, "run_times": {"this_property": ["Our DFT code, r²SCAN single point with Bader charges (8 atoms, 756 k-points): 44 s on 4 vCPUs (Intel Xeon)."]}}